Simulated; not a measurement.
{"formula": "SrRh2P4", "space_group": "I4/mmm", "property": "plasma frequency and Fermi velocity", "method": {"name": "r²SCAN", "program": "The DFT code and BoltzTraP2 26.3.1", "known_error": "In our tests on 28 metals, its plasma frequencies missed the measured ones by 13% in the median and were mostly too high, most of all in the magnets Fe and FeSn, at 1.7 and 2.6 times the measured."}, "notes": ["BoltzTraP2 interpolated the bands from 405 irreducible k-points. The sums over the Fermi surface are at 300 K, without spin–orbit coupling. The plasma frequency is Drude's, unscreened. All electrons are taken to have one mean free path λ, which isn't calculated. Correlations that make electrons heavier are left out."], "structure": {"cell": {"a": 6.792, "c": 5.569}, "sites": [["Sr", "2a", 0, 0, 0], ["Rh", "4d", 0, 0.5, 0.25], ["P", "8j", 0.2691, 0.5, 0]], "relaxed_in": "r²SCAN", "starting_structure": "a calculated one from the Alexandria database"}, "values": {"plasma_frequency_eV": 4.46, "rms_fermi_velocity_1e5_m_per_s": 6.25, "resistivity_times_mean_free_path_1e-16_ohm_m2": 16.1, "lowest_plasma_frequency_eV": 3.61, "highest_plasma_frequency_eV": 4.82, "resistivity_times_mean_free_path_along_best_axis_1e-16_ohm_m2": 13.7, "resistivity_times_mean_free_path_along_worst_axis_1e-16_ohm_m2": 25.2}, "ground_state": {"method": "r²SCAN", "program": "dft", "energy_above_hull_meV_per_atom": 67, "magnetic_order": "none"}, "notes_on_the_results": {"notes": ["The plasma frequency is 4.82 eV in the ab plane and 3.61 along c, with a root mean square of 4.46. On their own k-mesh, these sums have 0.36 states per eV and atom at the Fermi level.", "The resistivity times λ is 13.7 × 10⁻¹⁶ Ω m² in the ab plane and 25.2 along c, with a harmonic mean of 16.1."]}, "run_times": {"this_property": ["r²SCAN single point with band energies, 2 runs (7 atoms, 7×7×7 k-mesh): 14 s (bands at 75 k-points) and 19 s (bands at 163 k-points) on 4 vCPUs (AMD EPYC).", "r²SCAN single point with band energies, 3 runs (7 atoms, 7×7×7 k-mesh): from 7 s (bands at 320 k-points) to 12 s (bands at 405 k-points) on 16 vCPUs (AMD EPYC), summing to 27 s.", "BoltzTraP2, band interpolation and Boltzmann transport, 3 runs (7 atoms, 3 bands): from 5 s (405 irreducible k-points) to 6 s (163 irreducible k-points) on 4 vCPUs (AMD EPYC), summing to 17 s.", "Together these used 11 vCPU-minutes."]}}